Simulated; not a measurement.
{"material": "amorphous Ni₇₅P₁₅Mo₁₀", "nominal_atomic_percent": {"Mo": 10, "Ni": 75, "P": 15}, "how_its_cells_were_made": "The learned potential PET-MAD-S 1.6 cooled 6 melts of about 100 atoms (starting temperature 1700 to 1900 K) at 19 to 21 K/ps, with its pressure corrected to DFT's, to 45% of their starting temperature, and then to 300 K in a few ps. VASP, in r²SCAN at one k-point, with collinear spin from a ferromagnetic start, then relaxed each glass's atoms and volume at 0 K. So fast a quench leaves more disorder than a real glass has, and the composition may really crystallise or unmix.", "cell": "Number 3 of 6. One cell's values scatter about the glass's.", "atoms_in_the_cell": {"Mo": 10, "Ni": 73, "P": 14}, "structure": {"method": "A learned potential's quench, relaxed in r²SCAN by VASP.", "cubic_cell_side_angstrom": 10.313, "positions_angstrom": {"Mo": [[4.02, 4.02, 3.47], [1.31, 2.66, 3.86], [7.87, 1.78, 7.44], [6.09, 4.46, 0.58], [10.05, 9.97, 1.34], [1.86, 0.38, 2.44], [1.97, 6.55, 0.18], [4.93, 4.93, 5.78], [1.02, 2.77, 6.31], [5.34, 6.58, 9.99]], "Ni": [[5.41, 5.96, 2.35], [5.55, 4.74, 8.37], [6.31, 2.27, 9.7], [8.09, 3.33, 1.28], [3.76, 1.5, 3.6], [5.19, 9.91, 4.71], [10.09, 5.55, 1.27], [9.06, 1.77, 9.78], [1.19, 0.97, 9.92], [5.13, 7.04, 7.41], [6.16, 0.08, 7.03], [3.3, 5.75, 8.61], [6.65, 8.32, 8.61], [7.88, 5.63, 2.58], [1.62, 4.18, 0.13], [5.67, 8.82, 0.61], [6.84, 8.29, 5.94], [10.13, 5.58, 9.15], [4.88, 2.61, 1.51], [8.72, 6.81, 4.97], [1.28, 7.49, 8.28], [0.46, 9.27, 4.03], [2.95, 8.84, 3.85], [5.22, 2.44, 7.54], [7.42, 6.06, 7.08], [7.84, 4.06, 9.16], [8.08, 8.75, 0.45], [6.05, 1.09, 2.98], [3.88, 3.35, 9.62], [5.36, 8.19, 3.12], [2.37, 4.79, 5.18], [3.77, 9.26, 6.86], [3.47, 1.11, 0.37], [3.65, 4.98, 1.1], [1.98, 9.11, 0.41], [6.4, 3.85, 3.08], [10.27, 4.83, 5.22], [9.02, 2.6, 5.29], [7.9, 0.96, 1.42], [5.0, 0.09, 9.04], [0.63, 3.0, 8.68], [5.95, 2.48, 5.14], [2.84, 1.68, 7.88], [7.95, 6.32, 0.06], [1.37, 9.93, 7.55], [9.8, 9.63, 9.17], [9.48, 3.78, 3.15], [0.19, 2.26, 1.47], [10.15, 8.27, 6.35], [2.57, 2.82, 1.76], [3.46, 2.75, 5.62], [1.3, 7.69, 2.28], [7.4, 0.12, 9.3], [8.87, 7.59, 8.44], [3.61, 6.47, 3.85], [4.23, 9.99, 2.12], [10.2, 7.7, 0.16], [9.18, 7.79, 2.56], [1.77, 5.13, 2.71], [10.1, 0.53, 5.81], [6.35, 6.4, 4.47], [7.5, 9.41, 3.0], [7.71, 4.53, 4.98], [1.31, 5.11, 7.33], [9.24, 4.1, 7.2], [9.58, 1.03, 3.39], [2.26, 0.56, 5.29], [8.39, 9.63, 7.17], [7.6, 0.58, 5.05], [2.96, 6.89, 6.39], [1.26, 6.91, 4.61], [3.67, 7.58, 1.51], [3.63, 8.09, 9.13]], "P": [[10.04, 5.95, 3.36], [4.78, 7.75, 5.28], [9.73, 3.81, 10.31], [10.13, 1.1, 7.95], [2.89, 10.1, 9.05], [5.75, 0.69, 0.77], [4.4, 0.95, 6.13], [3.24, 3.88, 7.53], [1.86, 8.72, 5.77], [9.71, 6.23, 6.98], [7.77, 2.26, 3.47], [7.02, 7.47, 1.83], [6.94, 3.88, 6.9], [8.7, 9.05, 4.8]]}}, "density": {"method": "The volume that VASP's r²SCAN gave after the learned potential's quench.", "known_error": "Against 31 measured amorphous metals it was 3% high on average, and its root-mean-square error in a change was 9%.", "g_per_cm3": 8.6}}